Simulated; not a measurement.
{"formula": "Y2Rh2Si", "space_group": "C2/c", "property": "optical response and colour of a metal", "method": {"name": "r²SCAN", "program": "dft", "known_error": "In our tests on 21 metals, its reflectance near 633 nm missed the measured one by 4 percentage points in the median, but by 19 to 28 in copper, TiN and AuAl₂, and in an earlier test by 38 in VN."}, "notes": ["The spectrum is that of independent particles, without local fields or spin–orbit coupling. The free electrons' damping isn't calculated, but taken as 0.1 eV. The transitions between bands are smeared by 0.1 eV, and their lifetimes, which would smooth peaks and dips, are left out.", "A reflectance is a flat surface's at normal incidence, and the colour is that of its mirror reflection in daylight. They and ε are means over polarisations. The film is free-standing and has that mean ε, and the sunlight is AM1.5G. The sphere is far smaller than the wavelength, and a value for a range is a mean over photon energy.", "The lowest plasmon is taken as the first energy at which ε₁ rises through zero with an ε₂ under 2, or under 5 if that zero is sharp. The strongest peak of energy loss can lie far higher. Over 8 eV ε₁ often grazes zero, so the plasmon can be many eV wide, and another zero could have counted. Its energy hasn't been tested against measurement."], "structure": {"cell": {"a": 9.87, "b": 5.412, "c": 7.47, "beta": 102.77}, "sites": [["Y", "8f", 0.1489, 0.1375, 0.1491], ["Rh", "8f", 0.1268, 0.3698, 0.5046], ["Si", "4e", 0, 0.6259, 0.25]], "relaxed_in": "r²SCAN", "starting_structure": "a calculated one from the Alexandria database"}, "values": {"unscreened_plasma_energy_of_free_electrons_eV": 2.98, "least_unscreened_plasma_energy_over_polarisations_eV": 2.13, "polarisation_of_plasmon_and_onset": "in the direction in which the crystal conducts best", "lowest_plasmon_eV": 14.59, "interband_onset_eV": null, "reflectance_percent": {"450 nm": 47, "550 nm": 49, "633 nm": 51, "650 nm": 52}, "permittivity_at_633_nm": {"ε1": 0.64, "ε2": 16}, "interband_ε2": {"0.5 eV": 52, "0.75 eV": 44, "1 eV": 39, "1.25 eV": 29, "1.5 eV": 22, "2 eV": 15, "3 eV": 13, "5 eV": 7.6}, "colour_CIELAB": {"L*": 75, "a*": 1, "b*": 2, "C*": 2}, "sunlight_absorbed_by_an_opaque_piece_percent": 44, "daylight_through_a_10_nm_film_percent": 29, "width_of_hyperbolic_range_eV": 0.0, "absorption_of_a_small_sphere_in_water_um2_per_um3": {"400 to 700 nm": 16, "700 to 1350 nm": 5.0}, "mean_interband_ε2_from_800_to_2500_nm": 36}, "ground_state": {"method": "r²SCAN", "program": "dft", "energy_above_hull_meV_per_atom": 45, "magnetic_order": "none"}, "notes_on_the_results": {"notes": ["The free electrons' plasma energy is 2.98 eV (3.9 at 4° from c, 2.7 along b and 2.1 nearly perpendicular to the bc plane). The plasmon is given for light polarised in the direction in which the crystal conducts best. That polarisation's ε₁ first rises through zero at 4.71 eV, but with an ε₂ of 7.5 that is too damped to count as a plasmon. The lowest zero that is sharp, or has little loss, is the plasmon at 14.59 eV.", "For light polarised in the direction in which the crystal conducts best, the ε₂ of the transitions between bands is already over 1 at 0.3 eV, the lowest energy that is looked at, so no onset is given. A clear window, in which it stays under 1 just above the plasmon, is looked for only where the plasmon lies under 5 eV.", "At 633 nm, by axis, ε is −7.1 + 14i along c, 2.3 + 13i along b and 6.8 + 19i perpendicular to the bc plane. Depending on the polarisation, the reflectance runs from 44 to 60%, a contrast of 16 points.", "The absorption of a small sphere of it in water has no strong, clear peak between 0.5 and 5 eV, but rises to 58 μm² per μm³ by 5 eV. The sphere's plasmon needs ε₁ near −3.5 and a small ε₂.", "From 0.43 eV to 3.38 eV, ε₁ is negative for one polarisation and positive for another, and that is the widest of several such stretches. But to count as hyperbolic it has to be larger in size than ε₂ in both, and no such range is 0.05 eV wide. Within that stretch it comes nearest at 1.00 eV, where ε is −29 + 55i along c and 13 + 28i perpendicular to the bc plane."]}, "run_times": {"this_property": ["r²SCAN single point with independent-particle optics (10 atoms, 300 k-points, 150-point k-mesh for the optics, 159 bands, k·p interpolation between the k-points): 2.1 min on 4 vCPUs (AMD EPYC)."]}}